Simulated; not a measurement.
{"material": "Im-3m Mo(100) on P6₃/m Nb₃S₄(10-10)", "family": "joints between two conductors", "design": {"substrate": "Nb3S4", "film": "Mo", "fit": 1}, "method": "One abrupt interface between two stoichiometric slabs in vacuum, at 0 K, with the film strained to the substrate. Indices are on the axes of each space group's standard setting. Each crystal was relaxed beforehand in r²SCAN+rVV10 in VASP. The learned potential PET-MAD ranked its faces and endings, and with D3 chose the arrangement, and but for magnetic metals and some other magnets set the film's thinning and inner displacements and each slab's far face, which DFT holds as they are. r²SCAN+rVV10 in our DFT code (PAW, 480 eV, dipole correction) relaxed up to 6 Å on each side of the interface, and the same atoms of each slab alone, for up to three pairs of endings. The values are those of the pair with the highest work of separation less the cost of its two cuts, which is the potential's less what the bare slabs gain in DFT.", "check_against_measurements": {"summary": "The works were compared with published values for 30 pairs. The 6 pairs of solid elements, whose values rest on estimated surface energies, were 0.27 J/m² off (root mean square), but the 24 of a metal on a carbide, nitride or boride, mostly measured as liquid drops and then raised by 28% (the median by which the solid metals' calculated surface energies exceed their liquids' measured surface tensions), were 1.3 J/m² too high on average, and their differences hardly beat predicting none (1.15 against 1.26 J/m²). The work functions of 41 faces, nearly all of elements, were 0.31 eV off, and 0.11 eV too low on average. Works between other compounds, and the distance, are unchecked. About a fifth of the library was added after this comparison: most of its magnets, ordered alloys and semimetals, every crystal of over 24 atoms, and those with Pr, Nd or a noble gas.", "properties": {"work of separation": {"bar": "missed, with an error in a change of 1.18 J/m², against a bar of 0.45 and 1.44 for predicting no change", "least_change_taken_as_resolved": "1.45 J/m²"}, "contact potential": {"bar": "missed, with an error in a change of 0.41 eV, against a bar of 0.30 and 0.82 for predicting no change", "least_change_taken_as_resolved": "0.45 eV"}}}, "warnings": ["Nothing tests how far the two crystals would react in time, or whether this interface could be grown. Other faces, endings or oxygen contents can give very different values."], "substrate": {"formula": "Nb3S4", "space_group": "P6_3/m", "lattice_lengths_A": [9.586, 9.586, 3.385], "face": "(10-10)", "cells_in_the_ending": 1, "outer_planes_before_relaxing": "S, S₂ at 0.4 Å, Nb at 0.7 Å, Nb₂ at 1.8 Å", "on_the_relaxed_bare_face": "each element's outermost atom lies at a depth of 0.0 Å for S and 0.9 Å for Nb", "bare_work_function_eV": 5.08}, "film": {"formula": "Mo", "space_group": "Im-3m", "lattice_lengths_A": [3.149, 3.149, 3.149], "face": "(100)", "cells_in_the_ending": 1, "outer_planes_before_relaxing": "Mo, Mo at 1.6 Å", "note": "The lattice lengths are the unstrained crystal's, and the bare levels the strained film's.", "bare_work_function_eV": 4.03}, "fit": "10 cells of Mo(100) on 3 of Nb₃S₄(10-10), with [013] along [1-210], in 97.3 Å² and 164 atoms; the film is strained by +2.0% and −3.7% in the plane and +0.7% along its normal", "values": {"work_of_separation_J_per_m2": 2.61, "shortest_distance_across_A": 2.31, "contact_potential_eV": -1.05}, "standard_errors": {"work_of_separation_J_per_m2": 0.03, "contact_potential_eV": 0.72, "shortest_distance_across_A": 0.03}, "definitions": {"work_of_separation_J_per_m2": "The energy to part the interface into two relaxed slabs, with the film still strained.", "shortest_distance_across_A": "The shortest distance between an atom of the substrate and one of the film.", "contact_potential_eV": "The film's work function less the substrate's, on the bare faces that join.", "standard_errors": "Rough allowances for tied endings, a field in a slab, charge in r²SCAN's bands or a semimetal's gap on the k-mesh. They aren't statistical, and leave out the method's own error."}, "search": ["the learned potential PET-MAD, with D3's dispersion, relaxed 32 placings of 2 pairs of endings, and has a work of separation of 2.77 J/m² for this one", "Nb₃S₄ ends, before relaxing and in one cell of its face, in S, S₂ at 0.4 Å, Nb at 0.7 Å, Nb₂ at 1.8 Å"], "other_endings": ["in the same DFT with Nb₃S₄ ending in Nb, S at 0.5 Å, S at 1.4 Å, Nb at 1.9 Å, which ranks 0.06 J/m² behind: contact potential +0.39 eV and work of separation 2.56 J/m², with a bare work function of 3.64 eV for Nb₃S₄ and Mo–S nearest across (its joined cell's furthest atom, of Nb, moved 0.79 Å)", "another pair of endings ties with the first, in this ranking or in the potential's alone, so its values could have come first"], "bonding": "shortest distance across 2.31 Å (Mo–S, the film's atom first); contacts within 1.17 times their covalent radii and 0.7 Å of both atoms' shortest: Mo–S 13.4 per nm² at 2.31–2.84 Å, Mo–Nb 4.1 per nm² at 2.93–3.11 Å", "structure": {"cell_A": [[0.0, 9.586, 0.0], [-10.154, 0.0, 0.0], [0.0, 0.0, 40.96]], "symbols": "Nb S S Nb S S S Nb Nb Nb Nb S S S Nb S S Nb S S S Nb Nb Nb Nb S S S Nb S S Nb S S S Nb Nb Nb Nb S S S Nb S S Nb S S S Nb Nb Nb Nb S S S Nb S S Nb S S S Nb Nb Nb Nb S S S Nb S S Nb S S S Nb Nb Nb Nb S S S Mo Mo Mo Mo Mo Mo Mo Mo Mo Mo Mo Mo Mo Mo Mo Mo Mo Mo Mo Mo Mo Mo Mo Mo Mo Mo Mo Mo Mo Mo Mo Mo Mo Mo Mo Mo Mo Mo Mo Mo Mo Mo Mo Mo Mo Mo Mo Mo Mo Mo Mo Mo Mo Mo Mo Mo Mo Mo Mo Mo Mo Mo Mo Mo Mo Mo Mo Mo Mo Mo Mo Mo Mo Mo Mo Mo Mo Mo Mo Mo", "substrate_atoms": 84, "positions_from_the_learned_potential_A": [[-5.92, 5.41, 6.63], [-5.92, 3.07, 6.85], [-4.23, 6.63, 7.9], [-4.22, 4.14, 8.32], [-4.23, 1.96, 9.78], [-5.92, 4.81, 10.18], [-5.92, 8.52, 10.3], [-4.23, 6.75, 10.53], [-5.92, 1.28, 11.44], [-4.23, 3.54, 11.69], [-5.92, 7.66, 12.63], [-4.23, 5.89, 12.86], [-4.23, 9.59, 12.95], [-5.92, 2.86, 13.34], [-5.92, 0.68, 14.79], [-5.92, 7.82, 15.24], [-4.23, 1.76, 16.2], [-4.23, 8.91, 16.66], [-4.29, 6.63, 18.02], [-5.95, 0.04, 18.44], [-5.93, 3.67, 18.7], [-4.23, 1.88, 18.82], [-5.94, 6.03, 19.77], [-4.25, 8.36, 19.78], [-5.79, 2.88, 21.06], [-4.18, 1.0, 21.09], [-4.27, 4.87, 21.34], [-5.91, 7.89, 21.5], [-2.54, 5.41, 6.63], [-2.53, 3.07, 6.85], [-0.85, 6.63, 7.9], [-0.84, 4.14, 8.32], [-0.84, 1.96, 9.78], [-2.54, 4.81, 10.18], [-2.54, 8.52, 10.3], [-0.85, 6.75, 10.53], [-2.54, 1.28, 11.44], [-0.85, 3.54, 11.69], [-2.54, 7.66, 12.63], [-0.85, 5.89, 12.86], [-0.85, 9.59, 12.95], [-2.54, 2.86, 13.34], [-2.54, 0.68, 14.79], [-2.54, 7.82, 15.24], [-0.85, 1.76, 16.2], [-0.85, 8.91, 16.66], [-0.84, 6.67, 18.07], [-2.51, 0.01, 18.45], [-2.54, 3.62, 18.74], [-0.81, 1.89, 18.85], [-2.58, 5.98, 19.67], [-0.79, 8.35, 19.89], [-2.55, 2.95, 21.22], [-0.83, 1.07, 21.21], [-0.9, 4.88, 21.27], [-2.56, 7.67, 21.39], [-9.31, 5.41, 6.63], [-9.3, 3.07, 6.85], [-7.62, 6.63, 7.9], [-7.61, 4.14, 8.32], [-7.61, 1.96, 9.78], [-9.31, 4.81, 10.18], [-9.31, 8.52, 10.3], [-7.61, 6.75, 10.53], [-9.31, 1.28, 11.44], [-7.62, 3.54, 11.69], [-9.31, 7.66, 12.63], [-7.62, 5.89, 12.86], [-7.62, 9.59, 12.95], [-9.31, 2.86, 13.34], [-9.31, 0.68, 14.79], [-9.31, 7.82, 15.24], [-7.62, 1.76, 16.2], [-7.62, 8.91, 16.66], [-7.61, 6.69, 18.07], [-9.3, 0.02, 18.45], [-9.31, 3.69, 18.56], [-7.65, 1.92, 18.86], [-9.28, 5.97, 19.72], [-7.65, 8.37, 19.87], [-9.42, 2.99, 20.94], [-7.67, 1.25, 21.29], [-7.61, 4.77, 21.43], [-9.23, 7.6, 21.54], [-0.67, 6.81, 34.33], [-2.71, 7.77, 32.95], [-0.68, 6.81, 31.28], [-2.71, 7.77, 29.74], [-0.67, 6.81, 28.14], [-2.71, 7.78, 26.68], [-0.67, 6.84, 24.99], [-2.73, 7.8, 23.7], [-7.78, 7.77, 34.33], [-9.82, 8.73, 32.95], [-7.79, 7.77, 31.28], [-9.82, 8.73, 29.74], [-7.79, 7.77, 28.11], [-9.81, 8.74, 26.59], [-7.79, 7.76, 24.9], [-9.89, 8.73, 23.5], [-4.73, 8.73, 34.33], [-6.77, 0.1, 32.95], [-4.74, 8.73, 31.28], [-6.77, 0.1, 29.74], [-4.75, 8.73, 28.13], [-6.78, 0.11, 26.55], [-4.76, 8.72, 24.98], [-6.81, 0.09, 23.36], [-9.81, 3.93, 34.33], [-1.69, 4.89, 32.95], [-9.82, 3.93, 31.28], [-1.7, 4.89, 29.74], [-9.81, 3.93, 28.1], [-1.69, 4.89, 26.62], [-9.82, 3.95, 24.89], [-1.65, 4.89, 23.53], [-6.76, 4.89, 34.33], [-8.8, 5.85, 32.95], [-6.77, 4.89, 31.28], [-8.8, 5.85, 29.74], [-6.78, 4.88, 28.12], [-8.8, 5.85, 26.55], [-6.76, 4.88, 24.96], [-8.72, 5.82, 23.35], [-3.72, 5.85, 34.33], [-5.75, 6.81, 32.95], [-3.72, 5.85, 31.28], [-5.76, 6.81, 29.74], [-3.73, 5.84, 28.16], [-5.76, 6.81, 26.61], [-3.7, 5.85, 25.06], [-5.7, 6.78, 23.56], [-8.79, 1.06, 34.33], [-0.68, 2.02, 32.95], [-8.8, 1.06, 31.28], [-0.68, 2.02, 29.74], [-8.8, 1.06, 28.11], [-0.67, 2.03, 26.58], [-8.8, 1.05, 24.9], [-0.69, 1.98, 23.44], [-5.75, 2.02, 34.33], [-7.79, 2.98, 32.95], [-5.76, 2.02, 31.28], [-7.79, 2.97, 29.74], [-5.76, 2.01, 28.1], [-7.78, 2.97, 26.54], [-5.76, 1.99, 24.88], [-7.73, 2.98, 23.29], [-2.7, 2.97, 34.33], [-4.74, 3.93, 32.95], [-2.71, 2.98, 31.28], [-4.74, 3.93, 29.74], [-2.71, 2.97, 28.11], [-4.74, 3.92, 26.6], [-2.7, 2.97, 24.94], [-4.63, 4.01, 23.52], [-1.68, 0.1, 34.33], [-3.72, 1.06, 32.95], [-1.69, 0.1, 31.28], [-3.73, 1.06, 29.74], [-1.68, 0.11, 28.14], [-3.73, 1.07, 26.59], [-1.72, 0.13, 25.0], [-3.77, 1.12, 23.44]], "relaxed_positions_A": [[-5.92, 5.41, 6.63], [-5.92, 3.07, 6.85], [-4.23, 6.63, 7.9], [-4.22, 4.14, 8.32], [-4.23, 1.96, 9.78], [-5.92, 4.81, 10.18], [-5.92, 8.52, 10.3], [-4.23, 6.75, 10.53], [-5.92, 1.28, 11.44], [-4.23, 3.54, 11.69], [-5.92, 7.66, 12.63], [-4.23, 5.89, 12.86], [-4.23, 9.59, 12.95], [-5.92, 2.86, 13.34], [-5.92, 0.68, 14.79], [-5.92, 7.82, 15.24], [-4.23, 1.76, 16.2], [-4.23, 8.91, 16.66], [-4.27, 6.63, 18.06], [-5.96, 0.0, 18.45], [-5.91, 3.65, 18.73], [-4.24, 1.85, 18.82], [-5.94, 6.03, 19.79], [-4.24, 8.35, 19.84], [-5.73, 2.87, 21.09], [-4.15, 0.98, 21.14], [-4.28, 4.86, 21.34], [-5.93, 7.89, 21.53], [-2.54, 5.41, 6.63], [-2.53, 3.07, 6.85], [-0.85, 6.63, 7.9], [-0.84, 4.14, 8.32], [-0.84, 1.96, 9.78], [-2.54, 4.81, 10.18], [-2.54, 8.52, 10.3], [-0.85, 6.75, 10.53], [-2.54, 1.28, 11.44], [-0.85, 3.54, 11.69], [-2.54, 7.66, 12.63], [-0.85, 5.89, 12.86], [-0.85, 9.59, 12.95], [-2.54, 2.86, 13.34], [-2.54, 0.68, 14.79], [-2.54, 7.82, 15.24], [-0.85, 1.76, 16.2], [-0.85, 8.91, 16.66], [-0.84, 6.67, 18.1], [-2.5, -0.02, 18.46], [-2.54, 3.59, 18.72], [-0.77, 1.86, 18.8], [-2.58, 5.99, 19.7], [-0.8, 8.34, 19.94], [-2.59, 2.96, 21.15], [-0.83, 1.09, 21.23], [-0.88, 4.82, 21.3], [-2.55, 7.65, 21.42], [-9.31, 5.41, 6.63], [-9.3, 3.07, 6.85], [-7.62, 6.63, 7.9], [-7.61, 4.14, 8.32], [-7.61, 1.96, 9.78], [-9.31, 4.81, 10.18], [-9.31, 8.52, 10.3], [-7.61, 6.75, 10.53], [-9.31, 1.28, 11.44], [-7.62, 3.54, 11.69], [-9.31, 7.66, 12.63], [-7.62, 5.89, 12.86], [-7.62, 9.59, 12.95], [-9.31, 2.86, 13.34], [-9.31, 0.68, 14.79], [-9.31, 7.82, 15.24], [-7.62, 1.76, 16.2], [-7.62, 8.91, 16.66], [-7.63, 6.66, 18.11], [-9.29, -0.02, 18.45], [-9.31, 3.69, 18.55], [-7.66, 1.9, 18.81], [-9.31, 5.98, 19.76], [-7.65, 8.32, 19.91], [-9.42, 2.95, 20.9], [-7.64, 1.26, 21.29], [-7.63, 4.72, 21.45], [-9.23, 7.58, 21.58], [-0.68, 6.83, 34.37], [-2.72, 7.79, 32.99], [-0.69, 6.84, 31.32], [-2.72, 7.79, 29.77], [-0.68, 6.83, 28.16], [-2.72, 7.8, 26.7], [-0.68, 6.85, 25.02], [-2.74, 7.86, 23.71], [-7.79, 7.79, 34.37], [-9.82, 8.75, 32.99], [-7.8, 7.8, 31.32], [-9.83, 8.75, 29.77], [-7.8, 7.79, 28.14], [-9.83, 8.75, 26.63], [-7.78, 7.77, 24.96], [-9.86, 8.73, 23.56], [-4.74, 8.75, 34.37], [-6.78, 0.13, 32.99], [-4.75, 8.75, 31.32], [-6.78, 0.12, 29.77], [-4.76, 8.76, 28.16], [-6.79, 0.12, 26.6], [-4.76, 8.75, 25.01], [-6.83, 0.19, 23.44], [-9.82, 3.96, 34.37], [-1.7, 4.92, 32.99], [-9.83, 3.96, 31.32], [-1.7, 4.92, 29.77], [-9.81, 3.95, 28.14], [-1.69, 4.92, 26.64], [-9.83, 3.96, 24.94], [-1.66, 4.88, 23.55], [-6.77, 4.92, 34.37], [-8.81, 5.88, 32.99], [-6.78, 4.92, 31.32], [-8.81, 5.88, 29.77], [-6.79, 4.91, 28.15], [-8.81, 5.87, 26.6], [-6.76, 4.91, 25.01], [-8.72, 5.81, 23.44], [-3.72, 5.88, 34.37], [-5.76, 6.84, 32.99], [-3.73, 5.88, 31.32], [-5.77, 6.83, 29.77], [-3.74, 5.88, 28.18], [-5.76, 6.84, 26.65], [-3.69, 5.9, 25.07], [-5.72, 6.76, 23.6], [-8.8, 1.08, 34.37], [-0.69, 2.04, 32.99], [-8.81, 1.08, 31.32], [-0.69, 2.04, 29.77], [-8.81, 1.09, 28.14], [-0.68, 2.04, 26.62], [-8.82, 1.06, 24.95], [-0.7, 1.98, 23.48], [-5.75, 2.04, 34.37], [-7.79, 3.0, 32.99], [-5.76, 2.04, 31.32], [-7.8, 3.0, 29.77], [-5.78, 2.05, 28.14], [-7.79, 3.0, 26.59], [-5.79, 2.02, 24.95], [-7.74, 2.98, 23.34], [-2.71, 3.0, 34.37], [-4.75, 3.96, 32.99], [-2.72, 3.0, 31.32], [-4.75, 3.96, 29.77], [-2.71, 3.0, 28.15], [-4.74, 3.96, 26.63], [-2.7, 3.0, 24.97], [-4.6, 4.04, 23.53], [-1.69, 0.12, 34.37], [-3.73, 1.08, 32.99], [-1.7, 0.13, 31.32], [-3.73, 1.08, 29.77], [-1.7, 0.13, 28.16], [-3.74, 1.09, 26.63], [-1.73, 0.14, 25.03], [-3.86, 1.19, 23.5]], "largest_force_eV_per_A": 0.016}, "run_times": ["structure search with the learned potential PET-MAD and D3 (164 atoms): 177 s on 16 vCPUs (AMD EPYC).", "r²SCAN+rVV10 relaxation of a slab in our DFT code, 5 runs (80 to 164 atoms): 66 to 703 s each on 16 vCPUs (AMD EPYC, Intel Xeon).", "r²SCAN+rVV10 single point of a slab in our DFT code, 2 runs (164 atoms): 215 to 223 s each on 60 vCPUs (AMD EPYC).", "r²SCAN+rVV10 single point of a slab in our DFT code, 3 runs (80 to 84 atoms): 52 to 120 s each on 16 vCPUs (AMD EPYC)."]}